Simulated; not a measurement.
{"material": "amorphous InGaZnO₄", "defect": "Cu in place of In", "method": "These results are calculated by density functional theory, in the hybrid HSE06 unless a key names another functional. The film is modelled by 6 periodic cells, with no surface, which were chosen from 8 for a low energy and a wide gap. First the learned potential PET-MAD-S 1.6 quenched them from the melt at about 60 K/ps, with springs to keep hot anions from pairing. r²SCAN then aged each by keeping whichever of over 100 local disturbances lowered it, and r²SCAN+rVV10 relaxed it to zero stress. Plain r²SCAN then relaxed its atoms once more. Each site is a random In atom of a cell. The film only relaxes about the defect, and isn't melted or annealed with it, so an impurity that was there during growth may be bonded otherwise. Our plane-wave PAW DFT code relaxed each charge at fixed volume and spin, first in r²SCAN (500 eV) from distorted starts and from the neighbouring charges' structures, and then in HSE06 (450 eV) from the best of those, and at some sites also from the bond that two holes make in the cell with nothing added, at the k-point (¼, ¼, ¼), with Γ too for the band edges. Spin–orbit coupling and zero-point motion are left out. Charged cells have Kumagai and Oba's correction, and vertical levels that of Gake et al., both in our own code, with the film's dielectric constants from perturbation theory in r²SCAN, at Γ in one to three of its cells. A carrier that is trapped away from the defect gets a point charge of its own, even in a neutral cell. Where such a neutral has one pair and no spin, the defect's point charge is shifted by the dipole of the ions' moves. With a distant carrier the correction is rough, and can be off by more than the error stated below.", "known_error": "In our tests, mostly on vacancies, H and main-group guests in oxides and nitrides, a site's thermodynamic level in HSE06 moved by 0.05 eV in VASP at the same structures (root mean square), by 0.2 in a cell four times as large, and by 0.2 with 60% more starts, which moved a mean of six sites by 0.1. Most hardly moved, and a few by 1 eV or more. Those starts moved HSE06's vertical levels by 0.4 eV, and formation energies in both HSE06 and r²SCAN by 0.2, apart from two sites in Si₃N₄. Where we compared them, HSE06's gaps of such cells lay from about 1.5 eV under measured ones (SiO₂ and AlN) to about 1 over (Nb₂O₅), so whether a level near an edge is in a real film's gap isn't settled.", "check_against_measurements": "In HSE06, eleven vertical levels in amorphous oxides were 0.9 eV from measured absorption, photoemission and detrapping energies (root mean square), which misses our bar of 0.6, though an absorption also has the attraction that these leave out. The error in a change was 1.2 eV, against 2.1 for predicting none. HSE06's thermodynamic levels in two silicate glasses failed against redox potentials in melts: under 80% of pairs were in order, and changes were worse than predicting none. A melt compensates each charge and these cells don't, and the errors follow the defect's charge, by about 1 eV for each unit.", "definitions": "A level is the Fermi level at which two relaxed charges are equal in energy, whatever barrier lies between them. A vertical level keeps the atoms of its first charge, and has no attraction between electron and hole. Each method's edges are its own highest filled and lowest empty levels of the same cell with nothing added. They can be tail states, and they and the film's own traps can lie on the miscoordinated atoms that a fast quench leaves. U is the level at which a charge gains an electron less that at which it loses one. It is given only at sites where every carrier is on or beside the defect, and the spin on the Cu changes in both steps with no bond between anions made or broken, so its mean needn't be the difference of the mean levels. A carrier counts as spread if under about half of it lies in a sphere of 15 atoms' volume. So small a cell can't hold a shallow, hydrogen-like state. A state with no unpaired electron is spin-restricted. Some vertical levels' final states were also tried with two unpaired electrons, of parallel or opposed spins, and the lowest that is on or beside the defect counts. Each method has its own state of each charge, which is the lowest that it found before any correction, except that one with a spread carrier has to be 0.7 eV lower to count, and one with a carrier trapped elsewhere 0.5 eV. Charges that weren't tried can be lower, as the film itself can trap further carriers. A bond is any contact within 0.45 Å of the covalent radii's sum that no third atom bridges at over 80°. But two cations, or two anions, that have two N or O neighbours in common count as bonded only if they share a filled orbital near the gap. Formation energies have the Fermi level at the method's own valence edge, and exchange atoms with fcc Cu and tetragonal In. They leave out what the glass itself gained, where undoing the defect shows a gain. If the Cu held all the change, its formal valence would be the charge plus 3. An atom's spin or share is that in its Voronoi cell. Where a state lists contacts between the film's cations, two that have an N or O neighbour in common appear only if they share a filled orbital near the gap. A real bond can be missing from that list.", "charges_tried": ["+1", "0", "−1", "−2"], "site": "6 of 6", "place_angstrom": [3.83, 9.48, 6.91], "bonds_of_the_In_that_was_there_in_r2scan": "O at 2.02, O at 2.02, O at 2.07, O at 2.28, O at 2.42 Å", "the_host_cells_atoms_by_number_of_bonds_in_r2scan": {"Ga": {"4": 10, "5": 4, "6": 1}, "In": {"5": 8, "6": 7}, "O": {"3": 29, "4": 31}, "Zn": {"3": 1, "4": 10, "5": 4}}, "structure_before_relaxing_made_from_the_r2scan_host": {"lattice_angstrom": [[10.852, 0.009, 0.116], [0.005, 11.096, 0.023], [0.115, 0.02, 10.898]], "positions_angstrom": {"Ga1": [1.98, 8.16, 0.97], "Ga2": [5.51, 4.21, 3.62], "Ga3": [10.78, 1.68, 2.45], "Ga4": [3.16, 4.22, 8.77], "Ga5": [2.85, 0.72, 4.8], "Ga6": [7.01, 8.14, 6.9], "Ga7": [9.15, 3.21, 10.74], "Ga8": [-0.01, 5.17, 2.72], "Ga9": [3.76, 7.09, 9.47], "Ga10": [5.55, 5.18, 7.57], "Ga11": [4.86, 7.73, 2.02], "Ga12": [4.9, 6.99, 5.09], "Ga13": [1.64, 10.48, 9.37], "Ga14": [3.97, 1.52, 7.95], "Ga15": [0.06, 2.41, 5.04], "In16": [0.74, 5.44, 10.12], "In17": [9.33, 0.13, 10.84], "In18": [6.89, 8.58, 10.39], "In19": [1.81, 6.89, 6.87], "In20": [9.7, 8.4, 8.48], "In21": [9.42, 7.43, 0.89], "In22": [0.25, 2.29, 8.01], "In23": [10.63, 9.72, 3.07], "In24": [7.03, 9.74, 2.78], "In25": [8.84, 0.07, 5.67], "In26": [7.78, 1.88, 2.81], "In27": [2.65, 11.22, 1.82], "In28": [6.36, 1.34, 10.68], "In29": [6.59, 5.05, 0.94], "O30": [7.24, 0.03, 4.24], "O31": [2.4, 2.44, 8.46], "O32": [6.36, 2.83, 1.26], "O33": [9.89, 6.07, 4.13], "O34": [5.69, 9.21, 1.35], "O35": [6.45, 10.56, 9.72], "O36": [4.61, 5.48, 9.2], "O37": [4.25, 0.77, 0.54], "O38": [7.52, 0.29, 1.38], "O39": [4.84, 8.38, 10.06], "O40": [3.23, 7.75, 5.34], "O41": [2.32, 6.85, 10.66], "O42": [8.4, 1.73, 9.76], "O43": [2.53, 4.11, 10.57], "O44": [-0.14, 0.96, 6.41], "O45": [4.26, 1.05, 6.19], "O46": [8.71, 8.5, 2.8], "O47": [10.74, 3.49, 9.83], "O48": [7.59, 7.55, 8.59], "O49": [2.96, 8.03, 8.11], "O50": [9.97, 6.67, 9.68], "O51": [7.92, 4.44, 10.33], "O52": [2.38, 10.36, 5.8], "O53": [7.41, 1.24, 6.77], "O54": [4.79, 6.08, 1.21], "O55": [9.07, 9.21, 10.45], "O56": [1.63, 5.49, 5.31], "O57": [1.62, 2.02, 1.53], "O58": [10.26, 9.62, 5.09], "O59": [10.41, 0.04, 1.59], "O60": [4.02, 0.57, 3.37], "O61": [1.85, 5.41, 2.53], "O62": [0.33, 8.14, 1.71], "O63": [2.05, 2.44, 4.96], "O64": [2.31, 9.88, 11.06], "O65": [9.35, 2.55, 1.52], "O66": [4.03, 3.65, 2.54], "O67": [5.84, 9.59, 6.77], "O68": [3.09, 8.12, 2.42], "O69": [3.36, 10.88, 8.65], "O70": [6.24, 2.58, 4.07], "O71": [5.53, 6.85, 6.8], "O72": [7.85, 7.39, 5.49], "O73": [10.42, 3.55, 6.54], "O74": [10.58, 7.14, 6.85], "O75": [5.79, 7.75, 3.66], "O76": [4.19, 3.95, 7.16], "O77": [1.3, 11.23, 3.43], "O78": [8.48, 9.68, 7.24], "O79": [10.24, 5.44, 1.14], "O80": [9.61, 1.44, 4.08], "O81": [7.25, 4.56, 7.67], "O82": [7.41, 6.98, 0.69], "O83": [0.5, 0.83, 9.68], "O84": [4.46, 5.23, 4.71], "O85": [0.61, 9.52, 8.22], "O86": [7.01, 5.08, 3.0], "O87": [1.76, 5.32, 8.25], "O88": [5.48, 2.07, 8.86], "O89": [0.21, 3.41, 3.37], "Zn90": [6.93, 10.81, 7.91], "Zn91": [4.45, 10.25, 10.31], "Zn92": [3.23, 5.01, 1.14], "Zn93": [7.74, 6.73, 3.68], "Zn94": [10.51, 5.32, 5.87], "Zn95": [1.59, 2.38, 10.54], "Zn96": [7.19, 2.69, 8.01], "Zn97": [9.67, 7.8, 5.23], "Zn98": [2.2, 3.36, 3.05], "Zn99": [2.99, 4.13, 5.66], "Zn100": [5.96, 1.13, 5.34], "Zn101": [0.63, 10.22, 6.4], "Zn102": [4.82, 1.91, 2.2], "Zn103": [8.26, 5.74, 8.96], "Zn104": [2.43, 6.71, 3.83], "Cu105": [3.83, 9.48, 6.91]}}, "gap_in_hse06_ev": 2.77, "gap_in_r2scan_ev": 1.54, "levels": [{"charges": "+1/0", "above_valence_edge_in_hse06_ev": 2.45, "below_conduction_edge_in_hse06_ev": 0.32, "above_valence_edge_in_r2scan_ev": 0.5, "notes_on_hse06": ["Here a carrier lies mainly on the film's atoms beyond the defect's first neighbours at charge +1, in a trap that the film has anyway or that the defect made."]}, {"charges": "0/−1", "above_valence_edge_in_hse06_ev": 1.0, "below_conduction_edge_in_hse06_ev": 1.77, "above_valence_edge_in_r2scan_ev": 0.73}, {"charges": "−1/−2", "above_valence_edge_in_hse06_ev": 3.76, "below_conduction_edge_in_hse06_ev": -0.99, "above_valence_edge_in_r2scan_ev": 2.6, "notes_on_hse06": ["Here it lies above the conduction edge, so charge −2 is at best metastable."]}, {"charges": "+1/−1", "above_valence_edge_in_hse06_ev": 1.72, "below_conduction_edge_in_hse06_ev": 1.04, "above_valence_edge_in_r2scan_ev": 0.62, "notes_on_hse06": ["Here a carrier lies mainly on the film's atoms beyond the defect's first neighbours at charge +1, in a trap that the film has anyway or that the defect made."]}], "vertical_levels": [{"from_charge": "0", "to_charge": "−1", "above_valence_edge_in_hse06_ev": 2.27, "below_conduction_edge_in_hse06_ev": 0.5}, {"from_charge": "−2", "to_charge": "−1", "above_valence_edge_in_hse06_ev": 2.55, "below_conduction_edge_in_hse06_ev": 0.22}], "u_by_charge_in_hse06_ev": {"−1": 2.76}, "states_in_hse06": [{"charge": "+1", "unpaired_electrons": 1, "carriers": "some trapped elsewhere in the film", "lowest_of_the_charges_tried_at_fermi_levels": "below 1.72 eV", "formation_energy_in_r2scan_ev": 3.27, "correction_included_in_hse06_ev": 0.2, "bonds_of_the_added_Cu": "O at 1.85, O at 1.88, O at 1.96, O at 2.29 Å", "new_bonds_between_anions": ["O32–O66 at 1.44 Å"], "atoms_with_most_spin": [{"atom": "Cu105", "spin": 0.79}], "trapped_pairs": [{"what": "two holes, in a new bond", "mainly_on": [{"atom": "O32", "from_the_added_atom_angstrom": 7.4, "bonds": "O at 1.44, In at 2.15, In at 2.28, Zn at 2.28 Å"}, {"atom": "O66", "from_the_added_atom_angstrom": 6.5, "bonds": "O at 1.44, Ga at 1.94, Zn at 2.07 Å"}]}], "other_minima": [{"uncorrected_energy_over_this_in_hse06_ev": 1.62, "unpaired_electrons": 1, "carriers": "on or beside the defect"}, {"uncorrected_energy_over_this_in_hse06_ev": 1.67, "unpaired_electrons": 1}, {"uncorrected_energy_over_this_in_hse06_ev": 1.69, "unpaired_electrons": 3}, {"uncorrected_energy_over_this_in_hse06_ev": 1.88, "unpaired_electrons": 3}, {"uncorrected_energy_over_this_in_hse06_ev": 2.16, "unpaired_electrons": 3, "carriers": "on or beside the defect"}, {"uncorrected_energy_over_this_in_hse06_ev": 2.23, "unpaired_electrons": 1, "carriers": "on or beside the defect"}, {"uncorrected_energy_over_this_in_hse06_ev": 2.44, "unpaired_electrons": 1, "carriers": "on or beside the defect"}], "unpaired_electrons_tried_in_either_method": [1, 3], "starts": {"HSE06": 9, "r²SCAN": 25}, "largest_force_ev_per_angstrom": 0.027, "relaxed_positions_of_atoms_that_moved_over_0.15_angstrom": {"Ga1": [1.87, 8.46, 0.76], "Ga2": [5.61, 4.06, 3.72], "Ga4": [3.12, 4.4, 8.78], "Ga5": [3.18, 0.72, 4.92], "Ga7": [8.97, 3.21, 10.86], "Ga8": [-0.05, 4.93, 2.69], "Ga9": [3.73, 7.32, 9.42], "Ga10": [5.63, 5.25, 7.76], "Ga11": [4.65, 8.16, 2.12], "Ga12": [4.68, 6.83, 5.12], "Ga13": [1.59, 10.66, 9.14], "In17": [8.44, 0.1, 10.92], "In22": [-0.41, 2.2, 8.16], "In23": [10.4, 9.71, 2.9], "In24": [7.08, 9.07, 3.65], "In25": [8.97, 0.05, 5.76], "In26": [7.99, 1.68, 2.99], "In28": [5.7, 2.22, 10.94], "In29": [6.2, 5.35, 0.98], "O31": [2.55, 2.62, 8.51], "O32": [4.57, 3.76, 1.13], "O33": [9.95, 5.86, 4.22], "O34": [6.08, 9.32, 1.73], "O35": [6.64, 10.6, 9.84], "O36": [4.6, 5.66, 9.33], "O38": [6.86, 1.12, 1.33], "O39": [4.78, 8.53, 10.29], "O40": [2.96, 7.47, 5.12], "O41": [2.31, 7.01, 10.64], "O42": [8.63, 1.76, 9.6], "O43": [2.32, 4.25, 10.54], "O45": [4.43, 1.31, 6.19], "O46": [8.7, 8.12, 2.75], "O47": [10.19, 3.87, 9.65], "O49": [3.21, 8.1, 7.87], "O51": [7.21, 3.78, 10.9], "O52": [2.6, 10.32, 5.77], "O53": [7.54, 1.24, 6.9], "O54": [4.55, 6.47, 1.46], "O56": [1.61, 5.19, 5.58], "O57": [1.59, 1.98, 1.36], "O59": [9.42, 0.12, 1.82], "O61": [1.84, 5.17, 2.49], "O62": [0.28, 8.23, 1.57], "O63": [2.17, 2.32, 4.86], "O64": [2.02, 10.11, 10.84], "O65": [9.35, 2.69, 1.63], "O66": [4.33, 3.3, 2.47], "O67": [5.8, 9.55, 6.97], "O68": [3.05, 8.99, 2.07], "O69": [3.37, 11.03, 8.56], "O70": [6.6, 2.64, 4.21], "O71": [5.69, 6.69, 6.63], "O72": [7.79, 7.72, 5.22], "O73": [10.29, 3.4, 6.56], "O75": [5.38, 7.89, 3.83], "O76": [4.27, 4.11, 7.26], "O77": [0.95, 11.22, 3.03], "O80": [9.63, 1.42, 4.25], "O81": [7.29, 4.58, 8.1], "O82": [7.46, 6.7, 0.16], "O83": [0.57, 1.04, 9.54], "O84": [4.36, 5.03, 4.61], "O85": [0.65, 9.51, 8.07], "O86": [6.86, 5.15, 2.94], "O87": [1.79, 5.58, 8.33], "O89": [0.29, 3.23, 3.37], "Zn91": [4.54, 10.44, 10.02], "Zn92": [3.02, 5.43, 0.93], "Zn93": [8.11, 6.31, 3.74], "Zn94": [10.54, 5.2, 6.1], "Zn95": [1.77, 2.36, 10.38], "Zn96": [7.27, 2.65, 8.23], "Zn98": [2.3, 3.14, 2.85], "Zn99": [3.03, 3.9, 5.79], "Zn100": [6.19, 1.24, 5.47], "Zn101": [0.8, 10.2, 6.22], "Zn102": [5.41, 0.04, 2.09], "Zn103": [8.28, 5.83, 9.21], "Zn104": [2.32, 6.09, 4.01], "Cu105": [3.95, 9.61, 6.87]}}, {"charge": "0", "unpaired_electrons": 0, "carriers": "on or beside the defect", "formation_energy_in_r2scan_ev": 3.78, "bonds_of_the_added_Cu": "O at 1.80, O at 1.82, O at 1.93, O at 1.94, O at 2.37 Å", "other_minima": [{"uncorrected_energy_over_this_in_hse06_ev": 0.01, "unpaired_electrons": 2}, {"uncorrected_energy_over_this_in_hse06_ev": 0.64, "unpaired_electrons": 0, "carriers": "some trapped elsewhere in the film"}, {"uncorrected_energy_over_this_in_hse06_ev": 0.72, "unpaired_electrons": 2, "carriers": "some away from the defect"}, {"uncorrected_energy_over_this_in_hse06_ev": 1.92, "unpaired_electrons": 0}, {"uncorrected_energy_over_this_in_hse06_ev": 2.18, "unpaired_electrons": 2, "carriers": "some away from the defect"}], "unpaired_electrons_tried_in_either_method": [0, 2], "starts": {"HSE06": 6, "r²SCAN": 18}, "largest_force_ev_per_angstrom": 0.024, "relaxed_positions_of_atoms_that_moved_over_0.15_angstrom": {"Ga1": [1.99, 8.2, 0.78], "Ga2": [5.6, 4.17, 3.78], "Ga5": [2.75, 0.52, 4.73], "Ga9": [3.77, 7.31, 9.16], "Ga10": [5.44, 5.16, 7.2], "Ga11": [4.9, 7.68, 1.87], "In16": [0.73, 5.54, 9.99], "In19": [1.95, 7.04, 6.67], "O36": [4.47, 5.63, 8.82], "O40": [3.15, 7.64, 5.0], "O41": [2.23, 7.09, 10.28], "O45": [4.28, 0.67, 6.34], "O49": [3.21, 8.35, 7.7], "O52": [2.42, 10.26, 5.96], "O63": [2.03, 2.29, 4.96], "O66": [4.06, 3.72, 2.74], "O67": [5.73, 9.66, 7.02], "O68": [3.12, 8.03, 2.19], "O69": [3.3, 11.08, 8.82], "O71": [5.51, 6.97, 6.71], "O72": [7.83, 7.57, 5.46], "O74": [10.71, 7.21, 6.79], "O75": [5.78, 7.63, 3.56], "O76": [4.16, 3.64, 7.19], "O77": [1.48, 10.95, 3.43], "O81": [7.13, 4.59, 7.56], "O84": [4.8, 5.1, 5.14], "O87": [1.76, 5.46, 8.1], "Zn96": [7.05, 2.74, 7.9], "Zn100": [5.92, 0.96, 5.32], "Zn103": [8.09, 5.74, 8.93], "Zn104": [2.36, 6.7, 3.59], "Cu105": [3.94, 9.92, 6.85]}}, {"charge": "−1", "unpaired_electrons": 1, "carriers": "on or beside the defect", "lowest_of_the_charges_tried_at_fermi_levels": "above 1.72 eV", "formation_energy_in_r2scan_ev": 4.51, "correction_included_in_hse06_ev": 0.23, "bonds_of_the_added_Cu": "O at 1.84, O at 1.87, O at 1.98, O at 2.35 Å", "atoms_with_most_spin": [{"atom": "Cu105", "spin": 0.78}], "other_minima": [{"uncorrected_energy_over_this_in_hse06_ev": 0.06, "unpaired_electrons": 1}], "unpaired_electrons_tried_in_either_method": [1], "starts": {"HSE06": 2, "r²SCAN": 11}, "largest_force_ev_per_angstrom": 0.015, "relaxed_positions_of_atoms_that_moved_over_0.15_angstrom": {"Ga1": [1.95, 8.27, 0.83], "Ga3": [10.85, 1.53, 2.46], "Ga9": [3.73, 7.21, 9.37], "Ga11": [4.8, 7.88, 1.99], "Ga12": [4.71, 6.98, 5.08], "In24": [7.16, 9.83, 2.76], "In27": [2.79, 10.97, 1.89], "O33": [10.03, 6.01, 4.19], "O34": [5.9, 9.18, 1.37], "O39": [4.76, 8.41, 10.22], "O40": [2.99, 7.59, 5.11], "O49": [3.11, 8.13, 7.92], "O52": [2.51, 10.3, 5.88], "O56": [1.64, 5.27, 5.54], "O57": [1.66, 1.87, 1.5], "O59": [10.28, -0.05, 1.64], "O64": [2.16, 9.97, 10.94], "O67": [5.76, 9.53, 6.93], "O68": [3.15, 8.7, 2.14], "O69": [3.32, 11.03, 8.68], "O75": [5.62, 7.76, 3.69], "O82": [7.43, 6.92, 0.52], "O87": [1.8, 5.47, 8.32], "Zn91": [4.42, 10.31, 10.17], "Zn93": [7.51, 6.86, 3.67], "Zn98": [2.22, 3.19, 2.98], "Zn99": [3.03, 3.95, 5.74], "Zn104": [2.32, 6.25, 3.98], "Cu105": [3.92, 9.62, 6.9]}}, {"charge": "−2", "unpaired_electrons": 0, "carriers": "on or beside the defect", "formation_energy_in_r2scan_ev": 7.11, "correction_included_in_hse06_ev": 0.73, "bonds_of_the_added_Cu": "O at 1.84, O at 1.88, O at 2.38, Ga at 2.95 Å", "other_minima": [{"uncorrected_energy_over_this_in_hse06_ev": 0.07, "unpaired_electrons": 2, "carriers": "some away from the defect"}], "unpaired_electrons_tried_in_either_method": [0, 2], "starts": {"HSE06": 2, "r²SCAN": 14}, "largest_force_ev_per_angstrom": 0.015, "relaxed_positions_of_atoms_that_moved_over_0.15_angstrom": {"Ga1": [1.94, 8.26, 0.84], "Ga3": [10.85, 1.48, 2.45], "Ga5": [3.05, 0.76, 4.93], "Ga11": [4.79, 7.89, 2.0], "Ga12": [4.66, 7.09, 5.12], "In24": [7.16, 9.85, 2.76], "In27": [2.78, 10.96, 1.88], "O33": [10.06, 6.0, 4.2], "O34": [5.93, 9.15, 1.38], "O39": [4.75, 8.39, 10.27], "O40": [2.9, 7.59, 5.11], "O45": [4.33, 1.43, 6.18], "O52": [2.53, 10.39, 5.81], "O54": [4.76, 6.16, 1.36], "O56": [1.65, 5.23, 5.6], "O57": [1.65, 1.86, 1.47], "O59": [10.2, -0.07, 1.63], "O64": [2.13, 9.94, 10.93], "O68": [3.15, 8.72, 2.14], "O69": [3.3, 11.08, 8.73], "O75": [5.61, 7.79, 3.71], "O77": [1.23, 11.14, 3.29], "O82": [7.43, 6.89, 0.46], "Zn91": [4.41, 10.29, 10.12], "Zn93": [7.47, 6.87, 3.69], "Zn98": [2.21, 3.19, 2.95], "Zn99": [3.06, 3.93, 5.75], "Zn101": [0.77, 10.16, 6.28], "Zn103": [8.22, 5.79, 9.1], "Zn104": [2.33, 6.16, 4.02], "Cu105": [4.09, 9.62, 6.53]}}]}